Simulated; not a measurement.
{"formula": "Cs2RbIrO4", "space_group": "I-4m2", "property": "Bader charges", "method": {"name": "r²SCAN, with Bader's analysis of the density", "program": "our DFT code", "known_error": "In our tests on over 100 crystals, our DFT code's and VASP's mean charges of an element differed by 0.01 e in the median, and by about 0.3 e at most, in perchlorates, where our DFT code's match a calculation with all the electrons."}, "notes": ["A Bader charge is not an oxidation state: in a salt it's usually smaller, and in an alloy it also counts how the atoms share the space.", "Our own script averages the atoms' charges, and gives any maximum of the density on a bond between two like atoms of a non-metal or metalloid to those atoms.", "The values leave out spin–orbit coupling.", "The remaining notes are on the crystal's structure and ground state.", "The magnetic orders were compared without spin–orbit coupling, which is strong on Ir, and can change which is lowest.", "r²SCAN can choose the wrong magnetic order, or give one to a crystal that really has none."], "caution": "The crystal's structure or ground state is in some doubt; see the notes after the results.", "values": {"mean_charges_e": {"Cs": 0.85, "Rb": 0.87, "Ir": 1.61, "O": -1.05}, "mean_basin_volumes_Å3": {"Cs": 32.5, "Rb": 25.8, "Ir": 19.5, "O": 16.3}}, "structure": {"cell": {"a": 6.779, "c": 7.638}, "sites": [["Cs", "2a", 0, 0, 0], ["Cs", "2c", 0, 0.5, 0.25], ["Rb", "2b", 0, 0, 0.5], ["Ir", "2d", 0, 0.5, 0.75], ["O", "8h", 0.3067, 0.8067, 0.25]], "relaxed_in": "r²SCAN", "starting_structure": "a calculated one from the Alexandria database"}, "ground_state": {"method": "r²SCAN", "program": "our DFT code", "energy_above_hull_meV_per_atom": 12, "magnetic_order": "antiferromagnetic"}, "notes_on_the_results": {"notes": ["The remaining notes are on the crystal's structure and ground state.", "Without a U, the gap in r²SCAN of a compound with moments on an open d shell can be several times too narrow."]}, "run_times": {"this_property": ["Our DFT code, r²SCAN single point with Bader charges (16 atoms, 108 k-points, spin-polarised): 46 s on 16 vCPUs (Intel Xeon)."]}}